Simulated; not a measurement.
{"formula": "ScMnPd14", "space_group": "P4/mmm", "property": "plasma frequency and Fermi velocity", "method": {"name": "r²SCAN", "program": "The DFT code and BoltzTraP2 26.3.1", "known_error": "In our tests on 28 metals, its plasma frequencies missed the measured ones by 13% in the median and were mostly too high, most of all in the magnets Fe and FeSn, at 1.7 and 2.6 times the measured."}, "notes": ["BoltzTraP2 interpolated the bands from 10115 irreducible k-points. The sums over the Fermi surface are at 300 K, without spin–orbit coupling. The plasma frequency is Drude's, unscreened. All electrons are taken to have one mean free path λ, which isn't calculated. Correlations that make electrons heavier are left out.", "These are the figures of the magnetic order that is given, and can change much with that order.", "The remaining notes are on the crystal's structure and ground state.", "r²SCAN can give a metal moments that are too large, or that the real one lacks, and can choose the wrong order."], "caution": "The crystal's structure or ground state is in some doubt; see the notes after the results.", "values": {"plasma_frequency_eV": 4.42, "rms_fermi_velocity_1e5_m_per_s": 3.41, "resistivity_times_mean_free_path_1e-16_ohm_m2": 10.5, "lowest_plasma_frequency_eV": 3.87, "highest_plasma_frequency_eV": 4.67, "resistivity_times_mean_free_path_along_best_axis_1e-16_ohm_m2": 9.7, "resistivity_times_mean_free_path_along_worst_axis_1e-16_ohm_m2": 12.5, "spin_polarisation_of_current_percent": 1}, "structure": {"cell": {"a": 5.539, "c": 7.877}, "sites": [["Sc", "1a", 0, 0, 0], ["Mn", "1c", 0.5, 0.5, 0], ["Pd", "1b", 0, 0, 0.5], ["Pd", "1d", 0.5, 0.5, 0.5], ["Pd", "2e", 0, 0.5, 0.5], ["Pd", "2f", 0, 0.5, 0], ["Pd", "8r", 0.2508, 0.2508, 0.2481]], "relaxed_in": "r²SCAN", "starting_structure": "a calculated one from the Alexandria database"}, "ground_state": {"method": "r²SCAN", "program": "dft", "energy_above_hull_meV_per_atom": 15, "magnetic_order": "ferromagnetic", "kind_of_order_is_decided_in_this_method": false}, "notes_on_the_results": {"notes": ["The plasma frequency is 4.67 eV in the ab plane and 3.87 along c, with a root mean square of 4.42.", "The resistivity times λ is 9.70 × 10⁻¹⁶ Ω m² in the ab plane and 12.5 along c, with a harmonic mean of 10.5.", "The mean plasma frequency is 3.14 eV for the majority spin and 3.12 eV for the minority spin, which add in squares. In these sums the two spins have 0.34 and 0.63 states per eV and atom, with root-mean-square velocities of 4.12 and 2.97 × 10⁵ m/s. With one relaxation time, the current's spin polarisation is 1%, in favour of the majority spin.", "The remaining notes are on the crystal's structure and ground state.", "The magnetic order is undecided, since the lowest states are too close to rank with confidence."]}, "run_times": {"this_property": ["r²SCAN single point with band energies, 78 runs (16 atoms, 864 k-points, spin-polarised): from 49 s (bands at 260 k-points) to 5.1 min (bands at 245 k-points) on 16 vCPUs, summing to 1.8 h.", "BoltzTraP2, band interpolation and Boltzmann transport, 5 runs (16 atoms, 34 bands): from 10 s (40 irreducible k-points) to 48 s (1,404 irreducible k-points) on 4 vCPUs (AMD EPYC), summing to 2.1 min.", "BoltzTraP2, band interpolation and Boltzmann transport, 2 runs (16 atoms, 34 bands): 2.1 min (3,672 irreducible k-points) and 12 min (10,115 irreducible k-points) on 32 vCPUs (AMD EPYC).", "Together these used 37 vCPU-hours."]}}